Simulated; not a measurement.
{"formula": "HfTi6In5", "space_group": "Immm", "property": "orbital make-up of the electronic states", "method": {"name": "r²SCAN, with Löwdin's projections of the states", "program": "our DFT code", "known_error": "In our tests on 61 crystals, our DFT code and VASP agreed within 0.05 eV on a centre and 1 point on a share nine times in ten, but another choice of orbitals often changes a share by 10 to 60% of itself, and typically moves a centre by 0.1 eV, or by 0.3 for an early metal's d and 0.7 for a metal's p."}, "notes": ["Our DFT code projects the states on free atoms' orbitals, made orthogonal by Löwdin's method, and our own script averages over energy, so counts and shares are approximate.", "A shell's centre is the mean energy of the middle 80% of its filled states, over all its element's atoms, and its marks are the means around their 10% and 90% points. Its count includes its share of the bonds, so a formally empty shell has one too.", "Energies are from the Fermi level, and states are counted down to −17 eV. A shell may have gaps between its marks, so its centre is a mean and needn't be a level. Weight in a distant band can pull a mark far out, and the centre too.", "Densities of states are of both spins, and are converged to about 5%, except beside narrow peaks and in dips. Those at the Fermi level are averaged over about 0.1 eV, so beside a steep edge they take in its tail.", "The rest of the states lies in shells that aren't named, such as most elements' outer s, or in no orbital, as between the atoms. Most metals' empty p shells aren't projected on, so their neighbours' counts and shares take in part of that weight.", "These states are calculated without spin–orbit coupling, which would split Hf 5d and In 5p.", "The remaining notes are on the crystal's structure and ground state.", "r²SCAN can give a metal moments that are too large, or that the real one lacks, and can choose the wrong order."], "caution": "The crystal's structure or ground state is in some doubt; see the notes after the results.", "values": {"filled_shells": {"Hf 5d": {"electrons_per_atom": 3.2, "centre_eV": -1.6, "lower_mark_eV": -4.5, "upper_mark_eV": -0.3}, "Ti 3d": {"electrons_per_atom": 2.9, "centre_eV": -1.35, "lower_mark_eV": -3.5, "upper_mark_eV": -0.3}, "In 5s": {"electrons_per_atom": 1.1, "centre_eV": -6.29, "lower_mark_eV": -8.7, "upper_mark_eV": -2.9}, "In 5p": {"electrons_per_atom": 2.5, "centre_eV": -2.99, "lower_mark_eV": -6.7, "upper_mark_eV": -0.9}}, "states_at_the_fermi_level_per_eV_per_atom": 0.66, "mean_states_per_eV_per_atom_in_ranges_from_the_fermi_level": {"−1.5 to 0 eV": 0.85, "−0.3 to 0 eV": 0.61, "0 to 0.3 eV": 0.76, "0 to 1.5 eV": 0.99}, "shares_at_the_fermi_level_percent": {"Ti 3d": 70, "Hf 5d": 12, "In 5p": 11, "In 5s": 1, "the rest": 6}, "states_at_the_fermi_level_per_eV_per_atom_of_its_element": {"Hf 5d": 0.97, "Ti 3d": 0.93, "In 5s": 0.013, "In 5p": 0.18}}, "structure": {"cell": {"a": 4.226, "b": 8.6, "c": 12.84}, "sites": [["Hf", "2a", 0, 0, 0], ["Ti", "4h", 0, 0.2526, 0.5], ["Ti", "8l", 0, 0.2493, 0.1669], ["In", "2d", 0.5, 0, 0.5], ["In", "4i", 0, 0, 0.332], ["In", "4j", 0.5, 0, 0.1641]], "relaxed_in": "r²SCAN", "starting_structure": "a calculated one from the Alexandria database"}, "ground_state": {"method": "r²SCAN", "program": "our DFT code", "energy_above_hull_meV_per_atom": 35, "magnetic_order": "antiferromagnetic", "kind_of_order_is_decided_in_this_method": false}, "notes_on_the_results": {"notes": ["Within 1.5 eV of the Fermi level the density of states, per eV and atom and averaged over about 0.1 eV, is highest (1.64) at the upper end of that range. Within 1.5 eV of the Fermi level it is lowest (0.60) at −0.15 eV.", "The remaining notes are on the crystal's structure and ground state.", "The magnetic order is undecided, since the lowest states are too close to rank with confidence.", "In its magnetic order, a distortion shifts atoms by up to 0.02 Å, which is averaged out in the structure that is given."]}, "run_times": {"this_property": ["Our DFT code, r²SCAN single point with density of states (12 atoms, 9×9×9 k-mesh, 17×17×17 k-mesh for the density of states, spin-polarised): 9.7 min on 16 vCPUs (AMD EPYC)."]}}